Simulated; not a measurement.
{"formula": "Y3SnC", "space_group": "Pm-3m", "property": "Mössbauer parameters", "of": {"nucleus": "119Sn"}, "method": {"name": "r²SCAN", "program": "dft", "known_error": "In our tests its isomer shifts missed 27 measured ones by 0.12 mm/s on average, and its splittings were typically a quarter off, and too large for tin(II)."}, "notes": ["The parameters are for atoms at rest.", "The isomer shift is against CaSnO₃ or SnO₂, from the density at the nucleus by a straight line that is fitted to measured shifts. How well it ranks similar crystals hasn't been tested.", "The values leave out spin–orbit coupling."], "values": {"sites": {"Sn": {"isomer_shift_mm_per_s": 1.63, "quadrupole_splitting_mm_per_s": 0}}}, "structure": {"cell": {"a": 4.887}, "sites": [["Y", "3c", 0, 0.5, 0.5], ["Sn", "1a", 0, 0, 0], ["C", "1b", 0.5, 0.5, 0.5]], "relaxed_in": "r²SCAN", "starting_structure": "a calculated one from the Materials Project"}, "ground_state": {"method": "r²SCAN", "program": "dft", "energy_above_hull_meV_per_atom": 0, "magnetic_order": "none"}, "notes_on_the_results": {"notes": ["By Löwdin's projections, Sn's valence shell holds 1.36 s and 3.31 p electrons. These counts move charge from anions to cations, so they compare only between sites with like neighbours, and to about 0.03 electron. In a few test crystals an s electron was worth about +3.6 mm/s of shift, and a p electron −0.4."]}, "run_times": {"this_property": ["r²SCAN single point with electric field gradients, 2 runs (5 atoms): 8 s (1,458 k-points) and 12 s (3,456 k-points) on 4 vCPUs (Intel Xeon).", "r²SCAN single point (5 atoms, 686 k-points): 6 s on 4 vCPUs (Intel Xeon).", "Together these used 1.7 vCPU-minutes."]}}